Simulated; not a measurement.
{"formula": "Ag2SiS3", "space_group": "Cmc2_1", "property": "dielectric response", "method": {"name": "r²SCAN perturbation theory, at 0 K", "program": "dft"}, "notes": ["The indices and the reflectance, at normal incidence, hold well below the gap and above the vibrations, and the polarisability is by Clausius and Mossotti's relation. A single permittivity is a mean over directions, and the single index and the reflectance follow from the mean electronic permittivity. The principal indices are listed lowest first, and the birefringence is their spread.", "Tensors have x along a and y in the plane of a and b, and a Born tensor is that of the atom at its site's listed position, with a row for each direction of the field. An element's sites are numbered in the structure's order.", "The listed frequencies are harmonic, at Γ and transverse, with each degenerate set given once. Stability away from Γ wasn't calculated.", "The static permittivity is for a cell that keeps its shape, so it leaves out any part from a piezoelectric strain.", "The remaining notes are on the crystal's structure and ground state.", "r²SCAN puts Cu's and Ag's filled d levels too high, so such a compound's gap is typically 0.6 to 1.1 eV too narrow, and can close."], "caution": "Some of these results are doubtful; see the notes after them.", "structure": {"cell": {"a": 11.546, "b": 7.055, "c": 6.28}, "sites": [["Ag", "8b", 0.1482, 0.1353, 0], ["Si", "4a", 0, 0.3463, 0.472], ["S", "4a", 0, 0.3707, 0.8288], ["S", "8b", 0.1537, 0.2077, 0.3953]], "relaxed_in": "r²SCAN", "starting_structure": "a calculated one from the Open Quantum Materials Database"}, "values": {"static_permittivity": 9.29, "electronic_permittivity": 6.17, "ionic_permittivity": 3.12, "refractive_index": 2.48, "principal_refractive_indices": [2.446, 2.493, 2.514], "birefringence": 0.068, "reflectance_below_the_gap": 0.182, "electronic_polarisability_Å3_per_formula_unit": 19.3, "static_permittivity_tensor": [[9.47, 0, 0], [0, 8.55, 0], [0, 0, 9.85]], "electronic_permittivity_tensor": [[5.99, 0, 0], [0, 6.21, 0], [0, 0, 6.32]], "born_charges_e": [{"site": "Ag", "mean": 1.08, "tensor": [[1.08, 0.05, -0.06], [0.08, 1.08, -0.01], [-0.08, 0.08, 1.09]]}, {"site": "Si", "mean": 3.11, "tensor": [[3.12, 0, 0], [0, 3.04, 0.31], [0, -0.27, 3.18]]}, {"site": "S1", "mean": -1.89, "tensor": [[-0.78, 0, 0], [0, -2.16, -0.95], [0, -0.81, -2.74]]}, {"site": "S2", "mean": -1.69, "tensor": [[-2.25, 0.48, 0.27], [0.68, -1.53, -0.22], [0.28, -0.16, -1.31]]}], "infrared_active_frequencies_cm-1": [33, 44, 48, 49, 60, 61, 94, 118, 139, 181, 191, 225, 231, 239, 254, 259, 276, 280, 326, 373, 405, 433, 485, 513, 567], "permittivity_that_each_adds": [0.18, 0.0, 0.01, 0.03, 0.04, 0.09, 0.77, 0.18, 0.23, 0.01, 0.0, 0.01, 0.01, 0.3, 0.1, 0.06, 0.01, 0.01, 0.11, 0.02, 0.36, 0.0, 0.32, 0.02, 0.25], "other_optical_frequencies_cm-1": [24, 40, 82, 145, 173, 231, 246, 570], "highest_polar_longitudinal_frequency_cm-1": 602}, "ground_state": {"method": "r²SCAN", "program": "dft", "energy_above_hull_meV_per_atom": 12, "magnetic_order": "none"}, "notes_on_the_results": {"notes": ["The k-mesh may be coarse for the vibrations. It wasn't refined further, since a small error in their forces would change the static permittivity by under 4%.", "Of the 3.12 that the ions add to the mean permittivity, 0.77 comes from the vibration at 94 cm⁻¹ (kinetic energy 45% S, 42% Ag and 12% Si), 0.36 from that at 405 cm⁻¹ (64% S and 36% Si) and 0.32 from that at 485 cm⁻¹ (61% Si and 39% S). The lowest vibration that adds 0.1 or more is at 33 cm⁻¹ (83% Ag and 15% S), and adds 0.18. The polar vibrations' mean frequency, weighted by what each adds and taken over inverse squares, is 95 cm⁻¹.", "The lowest optical vibration's kinetic energy is 89% Ag and 10% S, and the highest one's 63% Si and 37% S.", "The remaining notes are on the crystal's structure and ground state.", "Another structure of this formula, one from the Materials Project in space group P2_1/c, lies 9 meV per atom below the crystal."], "on_the_method": {"known_error": "In our tests against measurements, in r²SCAN, electronic permittivities over 5, in transition metals' compounds, were typically 16% too high (12 crystals), and static ones under 20 in those compounds were 13% off (10, mostly measured at room temperature)."}}, "run_times": {"this_property": ["r²SCAN DFPT Γ-point phonons, permittivity and Born charges with their ground state (12 atoms, 72 k-points, further k-points of its own for the field's response): 58 s on 16 vCPUs (AMD EPYC)."]}}